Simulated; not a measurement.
{"formula": "Cu3TcBr2F6", "space_group": "C2/m", "property": "magnetic ground state among collinear orders", "method": {"name": "r²SCAN", "program": "dft", "known_error": "On oxides and halides that come out as metals without a U in our tests, it told rightly whether a magnet has a net moment or is an antiferromagnet in 25 of 44, and gave moments to 32 of 38 that have no magnetic order. Its competing phases and elements may have used any of our builds. Put on one zero, their energies agreed within 0.13 meV per atom in nine of ten, but about one magnetic run in fifty ended in another state."}, "notes": ["The moments are spins alone, and a site's is that within a sphere whose radius is about 0.4 of its atom's shortest bond. That holds only a third to three quarters of a 4d or 5d ion's spin.", "A label such as Cu1 counts that element's sites, in the structure's order.", "The polarisation is averaged over about 0.1 eV.", "r²SCAN binds monovalent Cu in halides too weakly against divalent Cu and the metal, by 0.3 to 0.5 eV for each Cu atom in our tests against measurement. So it makes the real CuCl, CuBr and CuI unstable, and halides with less Cu too stable.", "Without a U, r²SCAN can turn an insulating oxide or halide with moments into a metal.", "r²SCAN can give a metal moments that are too large, or that the real one lacks, and can choose the wrong order."], "caution": "Some of these results are doubtful; see the notes after them.", "structure": {"cell": {"a": 15.224, "b": 5.594, "c": 5.104, "beta": 97.87}, "sites": [["Cu", "2a", 0, 0, 0], ["Cu", "4f", 0.25, 0.25, 0.5], ["Tc", "2d", 0, 0.5, 0.5], ["Br", "4i", 0.1901, 0, 0.1683], ["F", "4i", 0.3804, 0, 0.5857], ["F", "8j", 0.0339, 0.2493, 0.7616]], "relaxed_in": "r²SCAN", "starting_structure": "a calculated one from the Alexandria database"}, "values": {"magnetic_order": "ferrimagnetic", "kind_of_order_is_decided_in_this_method": true, "net_moment_μB_per_formula_unit": 2.0, "magnetisation_T": 0.11, "site_moments_μB": {"Cu1": -0.54, "Cu2": -0.14, "Tc": 1.71, "F1": 0.08, "F2": 0.03}, "spin_polarisation_at_fermi_level_percent": 100, "whole_band_gap_of_the_insulating_spin_eV": 1.66, "list_of_orders": [{"order": "the ground state's order (spins opposed in all of the Cu1–Tc pairs at 3.79 Å, none of the Cu1–Cu1 pairs at 5.10 Å and all of the Cu1–Tc pairs at 7.69 Å)", "energy_meV_per_magnetic_atom": -13.6}, {"order": "spins opposed in half of the Cu1–Tc pairs at 3.79 Å, all of the Cu1–Cu1 pairs at 5.10 Å and none of the Cu1–Tc pairs at 7.69 Å", "energy_meV_per_magnetic_atom": -1.8}, {"order": "spins opposed in all of the Cu1–Tc pairs at 3.79 Å, none of the Cu1–Cu1 pairs at 5.10 Å and none of the Cu1–Tc pairs at 7.69 Å", "energy_meV_per_magnetic_atom": -1.2}, {"order": "parallel spins", "energy_meV_per_magnetic_atom": 0}]}, "ground_state": {"method": "r²SCAN", "program": "dft", "energy_above_hull_meV_per_atom": 58}, "notes_on_the_results": {"notes": ["By their coarse meshes of k-points, the list's energies can be several meV off.", "Spins are opposed in all of the Cu1–Tc pairs at 3.79 Å and in none of the Cu1–Cu1 pairs at 5.10 Å. The pairs that F bridges at over 140° are Cu–F–Tc at 3.79 Å (150°), all opposed.", "This is the lowest state found from 18 collinear starts. The list's distances and energies, per magnetic atom, are from rougher runs with fewer k-points, on the structure relaxed from parallel spins. With the full k-points, and relaxed only where that promised a gain, this state lies 13.7 meV per magnetic atom below parallel spins. Relaxing this order promised next to no gain, so its structure is the one to which the parallel start relaxed. The list leaves out further states, from +6.0 up. The atoms that count as magnetic here are 1/3 of the Cu and all of the Tc.", "The ground state's Fermi level lies about 0.3 eV below a gap of about 1.2 eV, with 1 hole between them for every 12 atoms. It is a half-metal, with its gap in the minority spin."]}}